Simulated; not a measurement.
{"formula": "RbSnGeTe3", "space_group": "Cmcm", "property": "plasma frequency and Fermi velocity", "method": {"name": "r²SCAN+rVV10", "program": "The DFT code and BoltzTraP2 26.3.1", "known_error": "In our tests on 28 metals, its plasma frequencies missed the measured ones by 13% in the median and were mostly too high, most of all in the magnets Fe and FeSn, at 1.7 and 2.6 times the measured."}, "notes": ["BoltzTraP2 interpolated the bands from 630 irreducible k-points. The sums over the Fermi surface are at 300 K, without spin–orbit coupling. The plasma frequency is Drude's, unscreened. All electrons are taken to have one mean free path λ, which isn't calculated. Correlations that make electrons heavier are left out."], "values": {"plasma_frequency_eV": 1.89, "rms_fermi_velocity_1e5_m_per_s": 5.45, "resistivity_times_mean_free_path_1e-16_ohm_m2": 76.3, "lowest_plasma_frequency_eV": 0.51, "highest_plasma_frequency_eV": 2.93, "resistivity_times_mean_free_path_along_best_axis_1e-16_ohm_m2": 30.5, "resistivity_times_mean_free_path_along_worst_axis_1e-16_ohm_m2": 973}, "structure": {"cell": {"a": 4.918, "b": 14.697, "c": 11.864}, "sites": [["Rb", "4c", 0, 0.2533, 0.25], ["Sn", "4a", 0, 0, 0], ["Ge", "4c", 0, 0.5267, 0.25], ["Te", "4c", 0, 0.9412, 0.25], ["Te", "8f", 0, 0.3672, 0.5693]], "relaxed_in": "r²SCAN+rVV10", "starting_structure": "a calculated one from the Open Quantum Materials Database"}, "ground_state": {"method": "r²SCAN+rVV10", "program": "dft", "energy_above_hull_meV_per_atom": 42, "magnetic_order": "none"}, "notes_on_the_results": {"notes": ["The plasma frequency is 2.93 eV along a, 1.39 along c and 0.51 along b, with a root mean square of 1.89. On their own k-mesh, these sums have 0.16 states per eV and atom at the Fermi level.", "The resistivity times λ is 30.5 × 10⁻¹⁶ Ω m² along a, 180 along c and 973 along b, with a harmonic mean of 76.3."]}, "run_times": {"this_property": ["r²SCAN+rVV10 single point with band energies, 7 runs (12 atoms, 120 k-points): from 16 s (bands at 42 k-points) to 62 s (bands at 630 k-points) on 16 vCPUs (Intel Xeon), summing to 3.9 min.", "BoltzTraP2, band interpolation and Boltzmann transport, 4 runs (12 atoms, 3 bands): from 2 s (42 irreducible k-points) to 3 s (630 irreducible k-points) on 4 vCPUs (AMD EPYC), summing to 9 s.", "Together these used 63 vCPU-minutes."]}}